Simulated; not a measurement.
{"formula": "Ca2Au2Al", "space_group": "C2/c", "property": "Mössbauer parameters", "of": {"nucleus": "197Au"}, "method": {"name": "r²SCAN", "program": "dft", "known_error": "Those of linear gold(I) were 11 to 38% too small, and those of square-planar gold(III) up to 1.9 mm/s off, most of all where the measured one is near zero."}, "notes": ["Spin–orbit coupling is left out, which can move the gradients at and beside Au. In our tests it moved some heavy elements' by next to nothing, and Bi's in Bi₂Se₃ by over half.", "The line was fitted to shifts from −1.47 to +2.45 mm/s, so one outside that range may be further off."], "structure": {"cell": {"a": 10.332, "b": 5.834, "c": 7.942, "beta": 103.21}, "sites": [["Ca", "8f", 0.1514, 0.1324, 0.1513], ["Au", "8f", 0.1284, 0.3616, 0.5018], ["Al", "4e", 0, 0.6287, 0.25]], "relaxed_in": "r²SCAN", "starting_structure": "a calculated one, made by putting other elements into a structure from the Materials Project or the Crystallography Open Database and relaxing it with the learned potential PET-OMat"}, "values": {"sites": {"Au": {"isomer_shift_mm_per_s": null, "quadrupole_splitting_mm_per_s": 2.84, "Vzz_1e21_V_per_m2": 26.8, "asymmetry": 0.03, "Vzz_axis": "at 85° to its shortest bond (to Al)"}}}, "ground_state": {"method": "r²SCAN", "program": "dft", "energy_above_hull_meV_per_atom": 53, "magnetic_order": "none"}, "notes_on_the_results": {"notes": ["The parameters are for atoms at rest. Velocities are for the γ ray of 77.3 keV. The splitting has the sign of eQVzz, for the ground level's tabulated quadrupole moment Q of +547 mb (Stone, IAEA, INDC(NDS)-0833, 2021).", "At Au the isomer shift comes out as +5.39 mm/s.", "By Löwdin's projections in the DFT code, Au's d orbitals hold 9.65 electrons, and dxy + dx²−y² − (dxz + dyz)/2 − dz² is −0.03, with z along the axis of Vzz. These counts move charge from anions to cations, so they compare only between sites with like neighbours, and to about 0.03 electron. A positive imbalance makes Vzz more positive, but uneven p orbitals, which aren't counted, often outweigh it.", "The isomer shift is against a source in Pt, from the density at the nucleus by a straight line that is fitted to the measured shifts of 12 sites. It misses those by nearly a fifth of their range, so the shift isn't given as a value.", "The remaining notes are on the crystal's structure and ground state.", "Another structure of this formula, one from Alexandria in space group C2/m, lies 9 meV per atom below the crystal."]}, "run_times": {"this_property": ["r²SCAN single point with electric field gradients (10 atoms, 1,764 k-points): 75 s on 16 vCPUs (Intel Xeon).", "r²SCAN single point with electric field gradients on a coarser k-mesh as a check (10 atoms, 810 k-points): 54 s on 4 vCPUs (Intel Xeon).", "r²SCAN single point (10 atoms, 400 k-points): 16 s on 16 vCPUs (AMD EPYC).", "Together these used 28 vCPU-minutes."]}}